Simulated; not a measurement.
{"formula": "NdTe2", "space_group": "P4/nmm", "property": "relaxed structure and ground state", "method": {"name": "rev-vdW-DF2", "program": "VASP 6.6.1", "in_general": "The crystal is relaxed with density functional theory in VASP, a plane-wave PAW code, using rev-vdW-DF2, a nonlocal van der Waals functional, with spin. DFT starts from a learned potential's guess (PET-MAD or PET-OMat) where that lies near the starting structure, and from the starting structure too where the guess goes far. A few collinear magnetic orders are tried wherever a moment survives, and the relaxation keeps the starting symmetry unless such an order lowers it. All this is at 0 K, for perfectly ordered crystals, without zero-point energy, spin–orbit coupling or a Hubbard U. VASP gives the energies, forces and stresses, and our own optimiser moves the atoms and the cell, with the stress corrected for the finite cutoff.", "caveats": ["Holding 4f in the core can leave false steps in formation energy against La and Lu, which keep it in the valence. We haven't measured them in rev-vdW-DF2. A frozen 4f shell overstates the lanthanides' contraction. In our r²SCAN tests against measured cells, insulators' volumes were typically 2% too large with Pr or Nd and 1 to 2% too small with Dy to Tm, against 0.5% too large with Y, La or Lu.", "Our PAW files hold the 4f electrons of Nd in the core, as those of a trivalent ion, so its 4f moments and levels are left out unless a method treats that shell by name."]}, "notes": ["Nd is calculated as trivalent, with its 4f electrons held in the core, so their moment and levels are left out.", "Holding 4f in the core can leave false steps in formation energy against La and Lu, which keep it in the valence. We haven't measured them in rev-vdW-DF2. A frozen 4f shell overstates the lanthanides' contraction. In our r²SCAN tests against measured cells, insulators' volumes were typically 2% too large with Pr or Nd and 1 to 2% too small with Dy to Tm, against 0.5% too large with Y, La or Lu."], "structure": {"origin_choice": 2, "cell": {"a": 4.477, "c": 9.127}, "sites": [["Nd", "2c", 0.25, 0.25, 0.2723], ["Te", "2a", 0.75, 0.25, 0], ["Te", "2c", 0.25, 0.25, 0.6301]], "relaxed_in": "rev-vdW-DF2", "starting_structure": "a calculated one from the Materials Project", "before_relaxation": {"space_group": "P4/nmm", "origin_choice": 2, "cell": {"a": 4.514, "c": 9.171}, "sites": [["Nd", "2c", 0.25, 0.25, 0.2721], ["Te", "2a", 0.75, 0.25, 0], ["Te", "2c", 0.25, 0.25, 0.6297]]}}, "values": {"volume_Å3_per_atom": 30.49, "density_g_per_cm3": 7.25, "formation_energy_eV_per_atom": -1.301, "band_gap_eV": 0.0, "magnetic_order_without_4f_moments": "none"}, "notes_on_the_results": {"notes": ["Relaxed NdTe₂: space group P4/nmm, 6 atoms in the primitive cell, 30.49 Å³ per atom, 7.25 g/cm³", "Neighbours: Nd has 9 Te (1 at 3.27, 4 at 3.29 and 4 at 3.34 Å). Te1 has 4 Te at 3.17 Å and 4 Nd at 3.34 Å. Te2 has 5 Nd (1 at 3.27 and 4 at 3.29 Å).", "Formation energy: −1.301 eV per atom, from double hcp Nd (space group P6_3/mmc) and trigonal Te (space group P3_121).", "Magnetism: no moments. No lower state came from starting with parallel spins. Nd's 4f moment is left out, since its 4f electrons are held in the core.", "Band gap (rev-vdW-DF2): none, so it is a metal. The density of states at the Fermi level, averaged over about 0.1 eV, is 0.20 per eV per atom."]}, "run_times": {"this_calculation": ["The learned potential PET-OMat, first guess at the structure, which DFT may not use (6 atoms): 10 s on 4 vCPUs (AMD EPYC).", "VASP, rev-vdW-DF2 single point, 4 runs (6 atoms): from 21 s (128 k-points, light settings) to 35 s (128 k-points, spin-polarised, light settings) on 16 vCPUs, summing to 1.9 min.", "The learned potential PET-OMat, finite-difference Hessian to precondition DFT's relaxation, 2 runs (6 atoms): 8 to 9 s each on 4 vCPUs (Intel Xeon).", "VASP, rev-vdW-DF2 relaxation, 2 runs (6 atoms): 93 s (100 k-points, 4 steps) and 2.1 min (294 k-points, 3 steps) on 16 vCPUs (AMD EPYC).", "VASP, rev-vdW-DF2 single point with band energies (6 atoms, 294 k-points, bands at 72 k-points): 59 s on 16 vCPUs (AMD EPYC).", "Together these used 1.8 vCPU-hours."]}}